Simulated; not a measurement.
{"formula": "MnTi2F9", "space_group": "C2/m", "property": "magnetic moments under pressure", "method": {"name": "r²SCAN+U (U = 1.7 eV on Mn and 1.4 eV on Ti), from cells of slightly less and more volume with the shape and atoms relaxed, at 0 K", "program": "dft", "known_error": "In our tests of r²SCAN on three strongly magnetic metals, the net moment's fall with pressure was within 12% of the measured one in two of them, but three times too small in YFe₂, and in 29 crystals whose d ln m/d ln V was 1 or more, another meta-GGA found no magnetic order in half, and typically differed by a factor of two in the rest."}, "notes": ["The remaining notes are on the crystal's structure and ground state.", "r²SCAN+U can choose the wrong magnetic order, or give one to a crystal that really has none.", "With a U, an order of the d orbitals can distort a crystal far more than it really does."], "caution": "Some of these results are doubtful; see the notes after them.", "structure": {"cell": {"a": 9.662, "b": 5.588, "c": 6.89, "beta": 90.1}, "sites": [["Mn", "2a", 0, 0, 0], ["Ti", "4i", 0.3328, 0, 0.6658], ["F", "2d", 0, 0.5, 0.5], ["F", "4f", 0.25, 0.25, 0.5], ["F", "4i", 0.1736, 0, 0.8148], ["F", "8j", 0.0841, 0.2594, 0.1824]], "relaxed_in": "r²SCAN+U (U = 1.7 eV on Mn and 1.4 eV on Ti)", "starting_structure": "a calculated one, made by putting other elements into a structure from the Materials Project or the Crystallography Open Database and relaxing it with the learned potential PET-OMat"}, "values": {"log_moment_slope_with_log_volume": 0.03, "hydrostatic_bulk_modulus_GPa": 89.9}, "ground_state": {"method": "r²SCAN+U", "program": "dft", "energy_above_hull_meV_per_atom": 30, "magnetic_order": "ferromagnetic", "kind_of_order_is_decided_in_this_method": false}, "notes_on_the_results": {"notes": ["With 2% less and more volume (steps of 0.02 in ln V), and the shape and atoms relaxed, in the same magnetic order, the pressure changes by +1.89 and −1.71 GPa, which is a bulk modulus of 89.9 GPa. Each 1% of volume changes a by 0.35%, b by 0.33% and c by 0.32%, and the angles too.", "The integral of the spin density's size, which is 0.51 μB per atom, changes by −0.06% when squeezed and by +0.07% when stretched, so d ln m/d ln V is 0.03. The net moment doesn't change.", "Its elastic constants didn't settle whether the structure is mechanically stable, and these results are for it with its symmetry kept.", "The remaining notes are on the crystal's structure and ground state.", "The crystal's structure is within 0.1 Å of space group P-3m1.", "The crystal's relaxation began in space group P-3m1 with 12 atoms in the primitive cell, and didn't keep that symmetry.", "The magnetic order is undecided, since the lowest states are too close to rank with confidence.", "The crystal comes out as a metal with its U, which suits insulators: a U favours moments, and an order of charges or orbitals that would open a gap can be missed."]}, "run_times": {"this_property": ["r²SCAN+U relaxation in a fixed cell, 7 runs (12 atoms, 480 k-points, spin-polarised): from 33 s (2 steps) to 1.7 min (6 steps) on 16 vCPUs (AMD EPYC), summing to 7.5 min."]}}